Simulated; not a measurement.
{"formula": "Nd2CoPtO6", "space_group": "P2_1/c", "property": "phonon spectrum", "method": {"name": "harmonic phonons by finite displacements in r²SCAN+U", "program": "Our DFT code for the forces and phonopy 4.13 for the interpolation, with our own scripts for the force constants and sums", "known_error": "In our tests of r²SCAN on magnetic insulators, mostly with a U, the highest optical frequency at Γ, without any longitudinal shift, was typically 1% from the measured one and at worst 35% (17 crystals), and the entropy, which lacks the spins' part, up to 22% too low (4)."}, "notes": ["The force constants are from frozen waves at 8 distinct wavevectors, on a superlattice that is at least 10 Å across.", "The LO–TO splitting is from Born charges and ε∞ found by perturbation theory in our DFT code with PBEsol+U, on the crystal as relaxed in PBEsol+U, with a U of 3.32 eV on Co, so the longitudinal modes and the highest frequency are less sure than the rest.", "The optical frequencies at Γ are without the shift of the longitudinal modes.", "The sums over the modes are given whether or not the crystal survives to each temperature, and leave out anharmonicity, thermal expansion and the spins' part.", "The sums also lack the part of the 4f electrons that are held in the core.", "An instability between the calculated wavevectors could be missed, as could a weak one to a uniform strain.", "The Debye temperature is that of a Debye spectrum with the same mean frequency, and can lie far from the usual one, which rests on the sound waves.", "The dispersion's lines are in the reciprocal axes of the conventional cell, and run from Γ up to the wave that doubles the primitive cell. A point with * is interpolated, which is least sure for the lowest branches, and can make a real mode imaginary. At ζ = 0 the longitudinal modes have their shift for that direction.", "Wavevectors q are in the reciprocal axes of the conventional cell.", "Our tests of these vibrations against measurement had no crystal with a partly filled 4f shell in the core.", "The values leave out spin–orbit coupling.", "The remaining notes are on the crystal's structure and ground state.", "Nd is calculated as trivalent, with its 4f electrons held in the core, so their moment and levels are left out. Its PAW file is pslibrary's, regenerated with an added f projector that was set by agreement with VASP.", "VASP's runs for spin–orbit coupling didn't start from the ground state's filling of the orbitals, and with a U they may have ended in others.", "In our tests on oxides, the gap in r²SCAN with a U missed measured ones by 0.5 eV on average, and was about as often too wide as too narrow.", "The ground state's values with spin–orbit coupling are our DFT code's without it, plus the changes that VASP finds in r²SCAN+U, since our DFT code can't add it with our PAW files that hold 4f electrons in the core.", "r²SCAN+U can choose the wrong magnetic order, or give one to a crystal that really has none."], "structure": {"cell": {"a": 5.44, "b": 5.801, "c": 9.505, "beta": 124.87}, "sites": [["Nd", "4e", 0.2695, 0.067, 0.7501], ["Co", "2a", 0, 0, 0], ["Pt", "2d", 0.5, 0, 0.5], ["O", "4e", 0.151, 0.0314, 0.2511], ["O", "4e", 0.2469, 0.6953, 0.0498], ["O", "4e", 0.363, 0.2047, 0.0524]], "relaxed_in": "r²SCAN+U (U = 2.3 eV on Co)", "starting_structure": "a calculated one from the Open Quantum Materials Database"}, "values": {"has_imaginary_modes": false, "highest_frequency_cm-1": 642, "optical_frequencies_at_gamma_cm-1": [84, 100, 102, 112, 121, 135, 136, 139, 142, 144, 146, 151, 153, 163, 166, 206, 219, 221, 230, 230, 239, 240, 261, 263, 273, 273, 288, 297, 299, 314, 317, 361, 368, 376, 384, 399, 408, 415, 420, 431, 443, 447, 466, 472, 481, 533, 538, 553, 554, 561, 563, 571, 574, 585, 596, 617, 618], "highest_longitudinal_frequency_at_gamma_cm-1": 633, "frequencies_at_zone_boundary_cm-1": {"q = (0, 0, 1/2)": [54, 54, 64, 64, 102, 102, 117, 117, 121, 121, 141, 141, 144, 144, 152, 152, 182, 182, 205, 205, 226, 226, 236, 236, 246, 246, 252, 252, 297, 297, 301, 301, 338, 338, 351, 351, 377, 377, 408, 408, 416, 416, 439, 439, 466, 466, 475, 475, 536, 536, 552, 552, 563, 563, 579, 579, 616, 616, 633, 633], "q = (1/2, 1/2, 1/2)": [70, 70, 88, 88, 103, 103, 104, 104, 117, 117, 132, 132, 148, 148, 153, 153, 156, 156, 202, 202, 213, 213, 223, 223, 224, 224, 255, 255, 303, 303, 308, 308, 347, 347, 363, 363, 378, 378, 401, 401, 422, 422, 446, 446, 468, 468, 469, 469, 543, 543, 564, 564, 569, 569, 581, 581, 597, 597, 618, 618], "q = (1/2, 0, 1/2)": [71, 71, 80, 80, 92, 92, 117, 117, 120, 120, 141, 141, 143, 143, 157, 157, 163, 163, 203, 203, 212, 212, 222, 222, 253, 253, 265, 265, 284, 284, 293, 293, 348, 348, 363, 363, 378, 378, 394, 394, 415, 415, 439, 439, 462, 462, 486, 486, 517, 517, 573, 573, 575, 575, 585, 585, 606, 606, 628, 628], "q = (0, 1/2, 1/2)": [73, 73, 82, 82, 86, 86, 101, 101, 131, 131, 135, 135, 153, 153, 169, 169, 170, 170, 196, 196, 210, 210, 219, 219, 229, 229, 269, 269, 282, 282, 325, 325, 332, 332, 354, 354, 388, 388, 404, 404, 417, 417, 431, 431, 474, 474, 475, 475, 515, 515, 520, 520, 579, 579, 597, 597, 618, 618, 642, 642], "q = (0, 1/2, 0)": [73, 73, 83, 83, 106, 106, 117, 117, 123, 123, 129, 129, 132, 132, 158, 158, 165, 165, 203, 203, 211, 211, 223, 223, 240, 240, 274, 274, 278, 278, 306, 306, 322, 322, 369, 369, 384, 384, 410, 410, 418, 418, 436, 436, 463, 463, 480, 480, 516, 516, 569, 569, 574, 574, 582, 582, 608, 608, 632, 632], "q = (1/2, 1/2, 0)": [74, 74, 82, 82, 95, 95, 99, 99, 123, 123, 128, 128, 148, 148, 150, 150, 177, 177, 207, 207, 209, 209, 219, 219, 222, 222, 245, 245, 303, 303, 327, 327, 336, 336, 356, 356, 382, 382, 391, 391, 425, 425, 440, 440, 456, 456, 477, 477, 542, 542, 557, 557, 562, 562, 585, 585, 618, 618, 620, 620], "q = (1/2, 0, 0)": [80, 86, 86, 87, 96, 101, 103, 106, 115, 121, 121, 123, 152, 155, 162, 171, 176, 178, 193, 198, 202, 208, 214, 216, 235, 256, 266, 279, 280, 281, 306, 318, 322, 336, 362, 368, 370, 381, 398, 398, 412, 421, 435, 438, 458, 471, 481, 496, 509, 514, 530, 543, 577, 579, 592, 593, 616, 621, 636, 641]}, "dispersion_cm-1": {"(ζ, 0, 0)": {"ζ = 0": [0, 0, 0, 84, 100, 102, 112, 121, 135, 136, 139, 142, 146, 151, 153, 163, 166, 173, 206, 220, 227, 230, 230, 239, 240, 263, 264, 273, 273, 297, 298, 310, 314, 317, 361, 368, 377, 384, 399, 408, 415, 420, 440, 443, 466, 466, 472, 482, 533, 538, 554, 561, 562, 563, 574, 585, 596, 617, 618, 626], "ζ = 1/4*": [38, 50, 81, 83, 99, 99, 108, 114, 124, 125, 133, 142, 146, 153, 153, 156, 167, 171, 203, 211, 218, 220, 226, 227, 247, 249, 265, 274, 280, 292, 294, 301, 335, 342, 356, 361, 370, 377, 403, 406, 426, 427, 427, 435, 461, 463, 477, 488, 522, 524, 544, 553, 573, 574, 581, 591, 607, 618, 626, 633], "ζ = 1/2": [80, 86, 86, 87, 96, 101, 103, 106, 115, 121, 121, 123, 152, 155, 162, 171, 176, 178, 193, 198, 202, 208, 214, 216, 235, 256, 266, 279, 280, 281, 306, 318, 322, 336, 362, 368, 370, 381, 398, 398, 412, 421, 435, 438, 458, 471, 481, 496, 509, 514, 530, 543, 577, 579, 592, 593, 616, 621, 636, 641]}, "(0, ζ, 0)": {"ζ = 0": [0, 0, 0, 84, 100, 102, 114, 121, 135, 136, 139, 142, 143, 146, 152, 153, 166, 178, 212, 219, 221, 230, 234, 240, 242, 261, 263, 273, 274, 288, 297, 299, 314, 319, 361, 376, 384, 399, 400, 411, 415, 420, 431, 447, 448, 466, 476, 481, 533, 553, 554, 561, 563, 571, 574, 580, 596, 617, 618, 623], "ζ = 1/4*": [39, 44, 67, 86, 99, 106, 113, 120, 124, 130, 135, 137, 142, 149, 149, 156, 162, 168, 211, 214, 214, 224, 228, 230, 237, 253, 266, 271, 279, 283, 302, 308, 315, 323, 365, 373, 383, 385, 403, 414, 418, 426, 430, 444, 448, 469, 479, 482, 527, 528, 549, 568, 571, 577, 578, 584, 601, 614, 624, 629], "ζ = 1/2": [73, 73, 83, 83, 106, 106, 117, 117, 123, 123, 129, 129, 132, 132, 158, 158, 165, 165, 203, 203, 211, 211, 223, 223, 240, 240, 274, 274, 278, 278, 306, 306, 322, 322, 369, 369, 384, 384, 410, 410, 418, 418, 436, 436, 463, 463, 480, 480, 516, 516, 569, 569, 574, 574, 582, 582, 608, 608, 632, 632]}, "(0, 0, ζ)": {"ζ = 0": [0, 0, 0, 84, 100, 102, 112, 122, 135, 137, 139, 142, 144, 146, 151, 163, 166, 176, 206, 219, 226, 230, 230, 239, 240, 263, 266, 273, 273, 290, 297, 314, 317, 325, 361, 368, 377, 384, 399, 408, 415, 420, 438, 443, 462, 466, 472, 482, 534, 538, 553, 554, 561, 563, 574, 585, 596, 617, 618, 633], "ζ = 1/4*": [27, 33, 58, 77, 90, 102, 112, 124, 131, 134, 136, 139, 142, 146, 155, 160, 168, 181, 204, 217, 224, 228, 233, 239, 241, 253, 256, 261, 291, 297, 298, 304, 325, 332, 359, 361, 375, 381, 403, 409, 415, 419, 438, 442, 464, 467, 471, 480, 534, 538, 552, 553, 562, 563, 575, 583, 605, 618, 624, 635], "ζ = 1/2": [54, 54, 64, 64, 102, 102, 117, 117, 121, 121, 141, 141, 144, 144, 152, 152, 182, 182, 205, 205, 226, 226, 236, 236, 246, 246, 252, 252, 297, 297, 301, 301, 338, 338, 351, 351, 377, 377, 408, 408, 416, 416, 439, 439, 466, 466, 475, 475, 536, 536, 552, 552, 563, 563, 579, 579, 616, 616, 633, 633]}}, "density_of_states": {"bin_width_cm-1": 40, "percent_of_modes": [0, 4, 10, 12, 4, 11, 5, 6, 5, 6, 8, 6, 2, 6, 7, 6, 0]}, "mean_frequency_cm-1": 319, "mean_frequency_by_element_cm-1": {"Nd": 137, "Co": 216, "Pt": 193, "O": 418}, "debye_temperature_of_the_mean_frequency_K": 612, "widest_gap_cm-1": 13, "branch_groups": [{"branches": 18, "range_cm-1": [0, 184], "kinetic_energy_percent": {"Nd": 57, "Pt": 25, "O": 10}}, {"branches": 30, "range_cm-1": [193, 496], "kinetic_energy_percent": {"O": 76, "Co": 15}}, {"branches": 12, "range_cm-1": [509, 642], "kinetic_energy_percent": {"O": 95}}], "zero_point_energy_meV_per_atom": 59.4, "vibrational_free_energy_meV_per_atom": {"50 K": 59, "100 K": 57, "200 K": 47, "298 K": 28, "600 K": -66, "1000 K": -246}, "vibrational_entropy_J_per_K_mol_atoms": {"50 K": 1.6, "100 K": 5.7, "200 K": 14.4, "298 K": 21.6, "600 K": 37.0, "1000 K": 49.3}, "isochoric_heat_capacity_J_per_K_mol_atoms": {"50 K": 3.5, "100 K": 8.9, "200 K": 16.3, "298 K": 20.0, "600 K": 23.5, "1000 K": 24.4}, "isochoric_specific_heat_at_298_K_J_per_g_K": 0.313, "mean_on_site_force_constant_N_per_m": {"Nd": 203, "Co": 181, "Pt": 642, "O": 183}, "rms_displacement_along_one_axis_at_298_K_Å": {"Nd": 0.071, "Co": 0.07, "Pt": 0.056, "O": 0.082}, "rms_displacement_along_one_axis_at_0_K_Å": {"Nd": 0.032, "Co": 0.039, "Pt": 0.025, "O": 0.055}, "rms_displacement_by_axis_at_298_K_Å": {"Nd": {"a": 0.074, "b": 0.068, "c": 0.073}, "Co": {"a": 0.071, "b": 0.071, "c": 0.071}, "Pt": {"a": 0.057, "b": 0.055, "c": 0.056}, "O": {"a": 0.082, "b": 0.081, "c": 0.083}}}, "ground_state": {"method": "r²SCAN+U", "program": "our DFT code", "energy_above_hull_meV_per_atom": 0, "magnetic_order_without_4f_moments": "antiferromagnetic"}, "notes_on_the_results": {"notes": ["The zone's boundary is listed only where a wave doubles the cell. The softest mode there has 50% of its kinetic energy on Nd, 28% on Pt and 14% on O, and moves the atoms mostly along a.", "The forces are those of its calculated antiferromagnetic order at 0 K."]}, "run_times": {"this_property": ["Our DFT code, r²SCAN+U single point, 145 runs (spin-polarised): from 58 s (40 atoms, 48 k-points) to 12 min (80 atoms, 24 k-points) on 16 vCPUs, summing to 11 h.", "Our DFT code, PBEsol+U single point, 3 runs (40 atoms, spin-polarised): from 37 s (24 k-points) to 42 s (80 k-points) on 16 vCPUs, summing to 2.0 min.", "Our DFT code, PBEsol+U search for the lowest filling of the orbitals (40 atoms, 9 k-points, spin-polarised, light settings): 4.8 min on 4 vCPUs (Intel Xeon).", "Our DFT code, PBEsol+U relaxation (40 atoms, 24 k-points, spin-polarised, 8 steps): 3.4 min on 16 vCPUs (Intel Xeon).", "Our DFT code, PBEsol+U single point with band energies, 3 runs (40 atoms, 80 k-points, spin-polarised): from 33 s (bands at 20 k-points) to 83 s (bands at 26 k-points) on 16 vCPUs, summing to 2.8 min.", "Our DFT code, PBEsol+U DFPT permittivity and Born charges with their ground state (40 atoms, 32 k-points, 128-point k-mesh for the field's response in a reduced basis, spin-polarised): 11 min on 32 vCPUs (Intel Xeon).", "phonopy, phonon spectrum and thermal properties from given force constants (20 atoms): 5 s on 4 vCPUs (AMD EPYC).", "phonopy, phonon density of states from given force constants (20 atoms): 3 s on 4 vCPUs (AMD EPYC).", "phonopy, phonon dispersion from given force constants (20 atoms): 2 s on 4 vCPUs (AMD EPYC).", "Together these used 185 vCPU-hours."]}}